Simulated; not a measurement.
{"formula": "La8MgCu2", "space_group": "C2/m", "property": "electric field gradients and quadrupole couplings", "method": {"name": "r²SCAN", "program": "dft", "known_error": "In our tests on 74 crystals, 83 quadrupole couplings of various elements lay typically 10% from the measured ones, and within 25% four times in five, though small ones can be far off."}, "notes": ["The gradients are for atoms at rest. Vzz is the tensor's principal value of largest size. A coupling is the size of eQVzz/h, for the isotope's tabulated quadrupole moment Q (Stone, IAEA, INDC(NDS)-0833, 2021). A site's number counts its element's sites in the structure's order."], "caution": "Some of these results are doubtful; see the notes after them.", "structure": {"cell": {"a": 18.809, "b": 5.224, "c": 7.553, "beta": 111.4}, "sites": [["La", "4i", 0.0905, 0, 0.4798], ["La", "4i", 0.1796, 0, 0.9979], ["La", "4i", 0.31, 0, 0.673], ["La", "4i", 0.4673, 0, 0.2408], ["Mg", "2a", 0, 0, 0], ["Cu", "4i", 0.3221, 0, 0.2994]], "relaxed_in": "r²SCAN", "starting_structure": "a calculated one from the Alexandria database"}, "values": {"sites": {"La1": {"Vzz_1e21_V_per_m2": 5.9, "asymmetry": 0.95, "isotope": "139La", "quadrupole_coupling_size_MHz": 29.4, "highest_NQR_line_MHz": 5.69}, "La2": {"Vzz_1e21_V_per_m2": 6.36, "asymmetry": 0.82, "isotope": "139La", "quadrupole_coupling_size_MHz": 31.7, "highest_NQR_line_MHz": 6.3}, "La3": {"Vzz_1e21_V_per_m2": 6.72, "asymmetry": 0.84, "isotope": "139La", "quadrupole_coupling_size_MHz": 33.5, "highest_NQR_line_MHz": 6.63}, "La4": {"Vzz_1e21_V_per_m2": -10.2, "asymmetry": 0.01, "isotope": "139La", "quadrupole_coupling_size_MHz": 51.0, "highest_NQR_line_MHz": 10.9}, "Mg": {"Vzz_1e21_V_per_m2": -0.45, "asymmetry": 0.56, "isotope": "25Mg", "quadrupole_coupling_size_MHz": 2.15, "highest_NQR_line_MHz": 0.611}, "Cu": {"Vzz_1e21_V_per_m2": -3.45, "asymmetry": 0.49, "Vzz_axis": "along b", "isotope": "63Cu", "quadrupole_coupling_size_MHz": 18.4, "highest_NQR_line_MHz": 9.54}}}, "ground_state": {"method": "r²SCAN", "program": "dft", "energy_above_hull_meV_per_atom": 29, "magnetic_order": "none"}, "notes_on_the_results": {"notes": ["By Löwdin's projections, Cu's d orbitals hold 9.65 electrons, and dxy + dx²−y² − (dxz + dyz)/2 − dz² is −0.01, with z along the axis of Vzz. These counts move charge from anions to cations, so they compare only between sites with like neighbours, and to about 0.03 electron. A positive imbalance makes Vzz more positive, but uneven p orbitals, which aren't counted, often outweigh it.", "At La1, La2, La3, La4 and Mg, a coarser mesh of k-points may change the gradient by up to a quarter, or by 0.04 × 10²¹ V/m² where it is small.", "Where the asymmetry is near 1, Vzz's sign and axis say little.", "The remaining notes are on the crystal's structure and ground state.", "The crystal's relaxation moved far from the starting structure."]}, "run_times": {"this_property": ["r²SCAN single point with electric field gradients, 2 runs (11 atoms): 17 s (315 k-points) and 35 s (560 k-points) on 16 vCPUs.", "r²SCAN single point (11 atoms, 315 k-points): 31 s on 16 vCPUs (AMD EPYC).", "Together these used 22 vCPU-minutes."]}}